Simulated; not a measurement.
{"film": "amorphous In–Ga–Zn oxide (In:Ga:Zn = 10:1:1)", "defect": "one H in an oxygen vacancy", "method": "Plane-wave PAW DFT in VASP 6.6.1, with the potentials In_d, Ga_d_GW, Zn, O and H, at 450 eV, in a periodic amorphous cell of about 72 metal atoms, made self-consistent at the one k-point (¼, ¼, ¼). Each run begins with a rough one in PBEsol, which in a charged cell gives a BRMIX warning, as it starts from neutral atoms. Every run is a single point at a structure that r²SCAN relaxed in our DFT code, in a cell that a learned potential had quenched. A defect's structure is a minimum from a search about one site. It needn't be the lowest there, nor its charge the stable one. The cell has one defect for about 100 O, and a uniform background cancels any charge. Its O are matched to the perfect film's by the least movement, which also names any vacant site, and a distance from the defect is from the nearest of that site and its H. r²SCAN and LAK are meta-GGAs, and HSE06 is a screened hybrid. A shift is a core electron's binding energy, as XPS sees it, less its element's mean in the perfect cell. An initial-state shift has no hole, and is that of the depth of r²SCAN's 1s level, for the metals too. A shift with the hole comes from the cost in total energy of taking an electron from one atom's O 1s, In 3d, Ga 2p or Zn 2p shell and out of the cell, while the valence electrons relax, without spin, and the atoms and the other core electrons are held. That cost less the 1s level's depth is set against its mean over eight O, or two atoms of that metal, drawn at random from the perfect cell, and the difference is added to the initial-state shift. A defect's cell is aligned with the perfect one on the levels of the half of the atoms that lie furthest from the defect. The atoms described are any hydroxyl's O, the nearest metal to any H on metal and, where electrons are trapped, the nearby metal or pair of metals whose spheres gain most s electrons in r²SCAN. Beside an H, those must also match the metals that hold the electrons in our DFT code. If that leaves no O or no metal, the most changed one is added, which is that within 4 Å whose 1s level the defect moves most, up or down. In, Ga and Zn count as bonded to O within 2.65, 2.35 and 2.5 Å, and to H within 2.45, 2.2 and 2.25, and H to O within 1.3.", "film's_making": "The film is modelled by 7 cubic, periodic and stoichiometric cells of 177 atoms, with no surface and no hydrogen of their own. A learned potential cooled each from a melt, at 30 K/ps from 1,900 to 700 K, at no pressure. Most compositions were cooled more slowly, but those like this one then tend to crystallise. 1 more of this film's cells was dropped for beginning to crystallise. r²SCAN relaxed the cells to zero pressure, though a cube keeps a shear stress of about 1 GPa, and aged them: it put a vacancy (neutral, and +2) or a proton at each O, or a hydride beside each metal atom, relaxed, undid that and relaxed again, and kept any form that was over 0.04 eV lower with no O–O or metal–metal bond. A wider search can still find lower ones. A sputtered or ALD film isn't made so, and its structure may differ.", "known_errors": "An initial-state shift can have the wrong sign beside a defect: in our first 450 or so defects, r²SCAN's hole added 0.4 to 1.0 eV at a hydroxyl, and took 0.3 to 1.0 eV from a metal with trapped electrons, 0.2 ± 0.1 from a hydride's metal and 0.1 ± 0.2 from an O beside a vacancy. Beside a charged defect that was alone, with no free carriers, the shifts would be roughly 0.2 eV higher for each positive charge and lower for each negative one, which can be 100% of them, and that isn't added. The few drawn atoms leave the zero of the shifts with a hole unsure by about 0.04 eV, or 8% of a shift of 0.5 eV. In five defects' cells, a cutoff of 600 eV or four k-points moved r²SCAN's shifts by at most 0.01 eV, or 2% of their mean size. Between gases, such shifts were within about 5% of those of PySCF with all electrons, though each metal had only two or three gases. No larger cell was tried, and no second code has repeated a film.", "lab_check": "Against hydroxyls' measured O 1s shifts in eight crystalline hydroxides and oxyhydroxides, r²SCAN's were 14% (0.16 eV) off on average, mostly too small, which passes our bar of 25%. LAK's and HSE06's were 12% off. In amorphous InGaZnO₄, ZnGa₂O₄ and ZnAl₂O₄, seven separations of O 1s from a metal's line, less the same in that metal's own oxide, were 92% (0.23 eV) off in r²SCAN, which misses that bar, though the sources themselves scatter by 0.1 to 0.3 eV. The shifts of metal–metal bonds in GaSe and InSe had the right sign and were 33% too small, but are too few for a test. No shift at a vacancy or a hydride was checked.", "series": "XPS shifts: single H atoms in oxygen vacancies in amorphous In–Ga–Zn oxide (In:Ga:Zn = 10:1:1)", "cell": {"name": "cell 5, site 176", "atoms_with_no_defect": "In60 Ga6 Zn6 O105", "side_Å": 13.35, "film's_density_g/cm³": 6.57}, "charge": "−1", "hydrogen_is": "H on metal", "metals_about_the_vacant_site_in_the_perfect_film": "In2Ga", "atoms_within_4_Å_of_the_defect_or_described_below,_by_their_numbers_in_this_cell,_xyz_in_Å": "the vacant site: 2.04 0.78 1.28; H 176: 0.00 0.00 0.00; In 56: 0.73 0.46 1.65; Ga 63: 2.97 0.30 0.05; In 24: -1.52 1.36 -0.39; In 55: 3.47 2.04 2.47; Zn 66: -1.81 -1.52 -0.81; O 132: 4.52 0.95 0.88; O 140: -2.47 -0.32 0.52; O 145: -1.46 -0.04 -2.20; O 94: -0.69 2.25 1.40; O 129: -0.55 -2.80 -0.02; O 162: 0.94 -1.45 2.70; O 90: 2.60 1.30 -1.51; O 134: 2.81 0.74 4.13; O 154: 1.78 3.22 3.07; O 133: 2.84 -1.38 -0.78; In 48: 2.85 -1.31 3.56; O 106: -0.65 2.68 -1.69; O 122: -0.34 0.75 3.53; In 8: 2.15 -0.43 -2.68; O 79: 4.52 -1.48 2.17; In 40: 0.54 3.94 1.36; In 13: 1.48 -3.22 -0.84; O 143: 2.04 4.19 -0.04; O 165: 1.02 -2.35 -2.77; Ga 62: -2.95 -1.48 1.86; O 112: 4.56 3.62 1.63; In 44: 0.07 -3.28 1.98; In 3: 0.99 1.86 4.88; Zn 69: -0.18 1.85 -3.46", "about_this_form": ["Its H is bonded as at charge +1, and metals nearby trap the two further electrons. Except in Ga-rich films with no In, such forms nearly always lie over their site's form at +1 in HSE06, even with the Fermi level at the conduction edge."], "atoms": [{"line": "O 1s of atom 140", "is": "the most changed O within 4 Å", "neighbours_(and_how_many_O_each_metal_has)": "Ga at 1.84 Å (4 O), Zn at 1.91 Å (4 O), In at 2.13 Å (5 O), In at 2.51 Å (6 O)", "from_the_defect_Å": 2.54, "in_the_perfect_film": "Ga at 1.91 Å (4 O), Zn at 2.04 Å (5 O), In at 2.13 Å (5 O), In at 2.16 Å (5 O)", "moved_from_there_Å": 0.96, "initial-state_shift_in_r²SCAN_eV": -0.04, "of_which_the_change_from_the_perfect_film_eV": -0.59, "shift_with_the_hole_eV": {"r²SCAN": 0.21, "LAK": 0.2, "HSE06": 0.18}}, {"line": "In 3d of atom 56", "is": "a metal with a share of the trapped electrons", "neighbours": "O at 2.18, 2.19 and 2.29 Å; H at 1.86 Å; nearest metal Ga at 2.76 Å", "from_the_defect_Å": 1.4, "in_the_perfect_film": "O at 2.04, 2.06, 2.12, 2.13 and 2.15 Å; nearest metal In at 3.12 Å", "moved_from_there_Å": 0.62, "s_electrons_gained_in_r²SCAN": 0.11, "initial-state_shift_in_r²SCAN_eV": 0.73, "of_which_the_change_from_the_perfect_film_eV": 0.85, "shift_with_the_hole_eV": {"r²SCAN": 0.08, "LAK": 0.07, "HSE06": 0.08}}, {"line": "Ga 2p of atom 63", "is": "a metal with a share of the trapped electrons", "neighbours": "O at 1.87, 1.88 and 1.89 Å; nearest metal In at 2.76 Å", "from_the_defect_Å": 1.61, "in_the_perfect_film": "O at 1.84, 1.85, 1.85 and 1.89 Å; nearest metal In at 2.91 Å", "moved_from_there_Å": 0.25, "s_electrons_gained_in_r²SCAN": 0.06, "initial-state_shift_in_r²SCAN_eV": 0.59, "of_which_the_change_from_the_perfect_film_eV": 0.55, "shift_with_the_hole_eV": {"r²SCAN": 0.05, "LAK": 0.03, "HSE06": 0.07}}], "other_atoms_within_4_Å": {"columns": "the atom (and its neighbours), its distance from the defect in Å, its initial-state shift in r²SCAN, and the change in that from the perfect film, in eV", "rows": ["In 24 (5 O and 1 H, was 5 O) 2.07 -0.07 0.01", "In 55 (5 O, was 6 O) 2.25 0.47 0.41", "Zn 66 (4 O, was 5 O) 2.50 0.45 0.32", "O 132 (In3Ga) 2.51 0.62 0.33", "O 145 (In3Zn) 2.64 0.37 -0.13", "O 94 (In4, was In3) 2.74 0.23 0.39", "O 129 (In3Zn) 2.86 0.21 0.18", "O 162 (In4) 2.87 0.20 -0.06", "O 90 (In2Ga) 2.89 0.17 0.12", "O 134 (In4) 2.95 0.47 0.20", "O 154 (In4) 3.04 0.55 0.14", "O 133 (In3Ga) 3.08 0.24 0.11", "In 48 (5 O) 3.20 0.18 -0.06", "O 106 (In2Zn) 3.23 -0.20 0.05", "O 122 (In4) 3.28 0.30 0.26", "In 8 (5 O) 3.46 0.11 0.05", "O 79 (In3) 3.47 -0.10 0.03", "In 40 (5 O) 3.50 0.09 0.03", "In 13 (6 O) 3.64 -0.37 0.09", "O 143 (In3Zn) 3.66 -0.17 0.08", "O 165 (In4) 3.77 0.06 0.07", "Ga 62 (4 O) 3.79 0.16 -0.16", "O 112 (In2Zn) 3.81 -0.58 0.07", "In 44 (5 O) 3.83 0.12 -0.07", "In 3 (6 O) 3.91 0.29 0.13", "Zn 69 (4 O) 3.92 -0.04 0.03"]}, "initial-state_shifts_in_r²SCAN_of_the_cell's_104_O": {"mean_change_from_the_perfect_film_of_the_16_within_4_Å_eV": 0.08, "greatest_eV": {"here": 0.82, "at_the_same_sites_in_the_perfect_film": 0.67}, "number_over_+0.8_eV": {"here": 1, "at_the_same_sites_in_the_perfect_film": 0}}, "rough_addition_to_the_shifts_beside_the_defect_if_it_were_alone,_with_no_background_or_free_carriers,_as_a_point_charge_in_the_film's_calculated_static_permittivity_eV": -0.17, "mean_seconds_for_one_hole_on_16_vCPUs,_with_the_last_two_starting_from_r²SCAN's_orbitals": {"the start in PBEsol": 338, "r²SCAN": 564, "LAK": 576, "HSE06": 3094}, "run_times": ["r²SCAN ground state, with core levels and field gradients, in VASP, 2 runs (177 atoms): 671 to 831 s each on 16 vCPUs (AMD EPYC).", "single points with a core hole in r²SCAN, then LAK, then HSE06, in VASP, 3 runs (177 atoms): 4,351 to 4,709 s each on 16 vCPUs (AMD EPYC, Intel Xeon).", "LAK ground state, with core levels and field gradients, in VASP (177 atoms): 984 s on 16 vCPUs (Intel Xeon).", "HSE06 ground state, with core levels and field gradients, in VASP (177 atoms): 3,546 s on 16 vCPUs (AMD EPYC)."]}